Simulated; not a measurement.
{"formula": "CsSm2CuSe4", "space_group": "Cmcm", "property": "band gap", "method": {"name": "HSE06, without phonons or spin–orbit coupling", "program": "our DFT code", "known_error": "In our tests on 80 compounds of Cu or Ag, HSE06 missed the measured gap by 0.35 eV on average, and was usually too narrow."}, "notes": ["HSE06's band edges were sought on its k-mesh, at points where the ground state's bands lie at or near their edges, and where its own levels pointed to a narrower gap. So a place that symmetry doesn't fix is usually taken from those bands, and is only rough.", "Real 4f levels can lie within the gap, and absorb light below it.", "Coordinates of k are in the reciprocal axes of the conventional cell.", "The remaining notes are on the crystal's structure and ground state.", "Sm is calculated as trivalent, with its 4f electrons held in the core, so their moment and levels are left out. Its PAW file is pslibrary's, regenerated with an added f projector that was set by agreement with VASP.", "Sm's empty 4f level may really lie below the conduction band, and narrow the gap."], "structure": {"cell": {"a": 4.189, "b": 14.672, "c": 14.51}, "sites": [["Cs", "4c", 0, 0.1064, 0.25], ["Sm", "8f", 0, 0.3656, 0.0615], ["Cu", "4c", 0, 0.8341, 0.25], ["Se", "4a", 0, 0, 0], ["Se", "4c", 0, 0.4219, 0.25], ["Se", "8f", 0, 0.2599, 0.6099]], "relaxed_in": "r²SCAN+rVV10", "starting_structure": "a measured one from the Crystallography Open Database"}, "values": {"band_gap_eV": 1.62, "gap_type": "indirect", "valence_top_at": "Γ", "conduction_bottom_at": "zone-boundary point k = (0, 1, 0)", "least_direct_gap_eV": 1.73, "least_direct_gap_at": "near k = (0, 1, 0.22)"}, "ground_state": {"method": "r²SCAN+rVV10", "program": "our DFT code", "energy_above_hull_meV_per_atom": 0, "band_gap_eV": 0.99, "magnetic_order_without_4f_moments": "none"}, "run_times": {"this_property": ["Our DFT code, HSE06 single point with band energies (16 atoms, 40 k-points, bands at 3 k-points): 4.4 min on 32 vCPUs (AMD EPYC)."]}}